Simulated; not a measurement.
{"formula": "Mg3PtAl3Sn2", "space_group": "P-62m", "property": "orbital make-up of the electronic states", "method": {"name": "r²SCAN, with Löwdin's projections of the states", "program": "our DFT code", "known_error": "In our tests on 61 crystals, our DFT code and VASP agreed within 0.05 eV on a centre and 1 point on a share nine times in ten, but another choice of orbitals often changes a share by 10 to 60% of itself, and typically moves a centre by 0.1 eV, or by 0.3 for an early metal's d and 0.7 for a metal's p."}, "notes": ["Our DFT code projects the states on free atoms' orbitals, made orthogonal by Löwdin's method, and our own script averages over energy, so counts and shares are approximate.", "A shell's centre is the mean energy of the middle 80% of its filled states, over all its element's atoms, and its marks are the means around their 10% and 90% points. Its count includes its share of the bonds, so a formally empty shell has one too.", "Energies are from the Fermi level, and states are counted down to −12 eV, or −17 for Al 3p, Sn 5s and Sn 5p. A shell may have gaps between its marks, so its centre is a mean and needn't be a level. Weight in a distant band can pull a mark far out, and the centre too.", "Densities of states are of both spins, and are converged to about 5%, except beside narrow peaks and in dips. Those at the Fermi level are averaged over about 0.1 eV, so beside a steep edge they take in its tail.", "The rest of the states lies in shells that aren't named, such as most elements' outer s, or in no orbital, as between the atoms. Most metals' empty p shells aren't projected on, so their neighbours' counts and shares take in part of that weight.", "These states are calculated without spin–orbit coupling, which would split Pt 5d and Sn 5p.", "The remaining notes are on the crystal's structure and ground state.", "r²SCAN puts grey tin, the reference for Sn, about 0.1 eV per atom too far below white tin, the metal (against the real difference in Mehl et al., arXiv:2010.07168). So a metal's formation energy can be about 0.1 eV too high for each Sn atom, as our fit to measured intermetallics also finds, with a wide scatter. That changes its energy above the hull only where elemental Sn is a competing phase."], "values": {"filled_shells": {"Pt 5d": {"electrons_per_atom": 9.1, "centre_eV": -4.48, "lower_mark_eV": -5.8, "upper_mark_eV": -3.0}, "Al 3p": {"electrons_per_atom": 2.4, "centre_eV": -3.98, "lower_mark_eV": -8.5, "upper_mark_eV": -0.9}, "Sn 5s": {"electrons_per_atom": 1.5, "centre_eV": -7.77, "lower_mark_eV": -9.8, "upper_mark_eV": -3.4}, "Sn 5p": {"electrons_per_atom": 3.6, "centre_eV": -2.89, "lower_mark_eV": -6.2, "upper_mark_eV": -0.7}}, "states_at_the_fermi_level_per_eV_per_atom": 0.15, "mean_states_per_eV_per_atom_in_ranges_from_the_fermi_level": {"−1.5 to 0 eV": 0.33, "−0.3 to 0 eV": 0.16, "0 to 0.3 eV": 0.15, "0 to 1.5 eV": 0.3}, "shares_at_the_fermi_level_percent": {"Sn 5p": 52, "Al 3p": 26, "Pt 5d": 2, "Sn 5s": 1, "the rest": 19}, "states_at_the_fermi_level_per_eV_per_atom_of_its_element": {"Pt 5d": 0.033, "Al 3p": 0.11, "Sn 5s": 0.007, "Sn 5p": 0.35}}, "structure": {"cell": {"a": 7.142, "c": 4.057}, "sites": [["Mg", "3f", 0.3743, 0, 0], ["Pt", "1a", 0, 0, 0], ["Al", "3g", 0.7721, 0, 0.5], ["Sn", "2d", "1/3", "2/3", 0.5]], "relaxed_in": "r²SCAN", "starting_structure": "a calculated one from the Alexandria database"}, "ground_state": {"method": "r²SCAN", "program": "our DFT code", "energy_above_hull_meV_per_atom": 49, "magnetic_order": "none"}, "notes_on_the_results": {"notes": ["Within 1.5 eV of the Fermi level the density of states, per eV and atom and averaged over about 0.1 eV, is highest (0.47) at +1.15 eV. Within 1.5 eV of the Fermi level it is lowest (0.15) at +0.10 eV."]}, "run_times": {"this_property": ["Our DFT code, r²SCAN single point with density of states (9 atoms, 324 k-points, 1,936-point k-mesh for the density of states): 17 s on 16 vCPUs (AMD EPYC)."]}}